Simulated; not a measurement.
{"formula": "LaPO4", "space_group": "P2_1/c", "property": "thermal expansion", "method": {"name": "the quasi-harmonic approximation to first order (Grüneisen's relation), by finite displacements in r²SCAN", "program": "The DFT code for the forces and stresses, with our own scripts for the phonons and their sums", "known_error": "In our test of r²SCAN on 31 insulators without moments, mostly simple and all bonded in three dimensions, the mean coefficient near 300 K was typically 9% from the measured one, and nine in ten were within 20%, while the seven whose axes were compared, all uniaxial, were typically 1 × 10⁻⁶/K off along an axis and 4 at worst, which a crystal that expands more may exceed."}, "notes": ["The phonons are frozen waves at 4 special wavevectors, in supercells of up to 48 atoms, with the crystal pulled and pushed by up to 0.8%.", "The modes and the stiffness are kept as at 0 K, so above 300 K a real crystal's coefficient usually rises further than these do.", "The full quasi-harmonic approximation, which lets the crystal soften as it swells and here, as a simplification, takes each frequency as a straight line in the strain, tends to overshoot in insulators.", "The listed modes are at the volume of 0 K, and their Grüneisen parameters are for pressure from all sides. A single mode's is less sure than a group's, above all at a low frequency.", "Left out are defects, melting and other changes of phase, and any anharmonicity beyond the modes' shift with strain.", "A mean coefficient is over the directions, and at one temperature unless a range is named. The bulk moduli are Reuss's bound. Those at 0 and 300 K are the static lattice's at those temperatures' volumes, so they have only the softening that comes from swelling. The modes are grouped by frequency, and their Grüneisen parameters are weighted by heat capacity. Those, the thermal pressures and any compliances are at the volume of 0 K with zero-point motion, and the mean coefficient is the thermal pressure over three times the modulus there.", "Wavevectors q are in the reciprocal axes of the conventional cell.", "The remaining notes are on the crystal's structure and ground state.", "The gap in r²SCAN is typically 20 to 30% too narrow, by our tests."], "caution": "The crystal's structure or ground state is in some doubt; see the notes after the results.", "values": {"mean_linear_expansion_at_300_K_1e-6_per_K": 7.8, "expansion_by_axis_at_300_K_1e-6_per_K": {"a": 9.9, "b": 6.5, "c": 8.5}, "principal_expansions_at_300_K_1e-6_per_K": [6.5, 6.8, 10.0], "mean_linear_expansion_by_temperature_1e-6_per_K": {"100 K": 4.4, "200 K": 6.8, "300 K": 7.8, "400 K": 8.3, "500 K": 8.6, "700 K": 9.0, "1000 K": 9.3, "1300 K": 9.4}, "mean_linear_expansion_from_300_to_1000_K_1e-6_per_K": 8.8, "fully_quasi_harmonic_expansion_at_300_K_1e-6_per_K": 8.1, "mean_gruneisen_parameter_at_300_K": 1.18, "mean_frequency_by_third_of_the_modes_cm-1": {"lowest": 142, "middle": 355, "highest": 874}, "gruneisen_parameter_by_third_of_the_modes": {"lowest": 1.5, "middle": 1.1, "highest": 0.4}, "part_of_mean_expansion_by_third_of_the_modes_1e-6_per_K": {"lowest": 4.6, "middle": 2.7, "highest": 0.4}, "thermal_pressure_at_300_K_MPa_per_K": 2.6, "zero_point_swelling_percent_of_volume": 0.63, "volume_at_300_K_Å3_per_atom": 13.0, "density_at_300_K_g_per_cm3": 4.98, "static_bulk_modulus_GPa": 113, "bulk_modulus_at_0_K_GPa": 110, "bulk_modulus_at_300_K_GPa": 108, "heat_capacity_at_constant_pressure_at_300_K_J_per_K_mol_atoms": 17.1, "specific_heat_at_300_K_J_per_g_K": 0.439, "calculated_wavevectors": [{"at": "q = (0, 1/2, 0)", "percent_of_zone": 25.0, "modes_as_cm-1_and_gruneisen_parameter": [[58, 0.4], [58, 0.4], [71, 1.4], [71, 1.4], [96, 0.2], [96, 0.2], [117, 1.2], [117, 1.2], [119, 2.6], [119, 2.6], [128, 1.4], [128, 1.4], [134, 0.1], [134, 0.1], [158, 1.5], [158, 1.5], [167, 2.0], [167, 2.0], [179, 1.54], [179, 1.54], [191, 2.01], [191, 2.01], [208, 2.58], [208, 2.58], [216, 2.04], [216, 2.04], [226, 1.04], [226, 1.04], [244, 1.64], [244, 1.64], [248, 1.95], [248, 1.95], [260, 1.15], [260, 1.15], [277, 1.48], [277, 1.48], [381, 0.61], [381, 0.61], [399, 0.75], [399, 0.75], [468, 0.43], [468, 0.43], [491, 0.53], [491, 0.53], [539, 0.17], [539, 0.17], [544, 0.27], [544, 0.27], [555, 0.35], [555, 0.35], [571, 0.38], [571, 0.38], [605, 0.25], [605, 0.25], [613, 0.28], [613, 0.28], [949, 0.46], [949, 0.46], [952, 0.48], [952, 0.48], [983, 0.43], [983, 0.43], [1020, 0.63], [1020, 0.63], [1033, 0.54], [1033, 0.54], [1036, 0.47], [1036, 0.47], [1060, 0.52], [1060, 0.52], [1088, 0.49], [1088, 0.49]]}, {"at": "q = (0, 1/2, 1/2)", "percent_of_zone": 25.0, "modes_as_cm-1_and_gruneisen_parameter": [[63, -1.1], [63, -1.1], [93, 1.6], [93, 1.6], [94, 3.3], [94, 3.3], [112, 1.6], [112, 1.6], [124, 0.9], [124, 0.9], [129, 2.1], [129, 2.1], [148, 1.3], [148, 1.3], [156, 0.8], [156, 0.8], [179, 0.8], [179, 0.8], [191, 1.43], [191, 1.43], [202, 2.77], [202, 2.77], [205, 1.61], [205, 1.61], [214, 1.19], [214, 1.19], [225, 1.83], [225, 1.83], [226, 1.96], [226, 1.96], [246, 1.72], [246, 1.72], [253, 1.45], [253, 1.45], [271, 1.77], [271, 1.77], [388, 0.72], [388, 0.72], [393, 0.57], [393, 0.57], [472, 0.5], [472, 0.5], [486, 0.43], [486, 0.43], [533, 0.17], [533, 0.17], [539, 0.22], [539, 0.22], [567, 0.41], [567, 0.41], [569, 0.4], [569, 0.4], [607, 0.27], [607, 0.27], [611, 0.27], [611, 0.27], [947, 0.46], [947, 0.46], [952, 0.49], [952, 0.49], [987, 0.48], [987, 0.48], [990, 0.48], [990, 0.48], [1031, 0.51], [1031, 0.51], [1047, 0.54], [1047, 0.54], [1080, 0.56], [1080, 0.56], [1086, 0.52], [1086, 0.52]]}, {"at": "q = (1/2, 1/2, 1/2)", "percent_of_zone": 25.0, "modes_as_cm-1_and_gruneisen_parameter": [[80, 1.2], [80, 1.2], [98, 2.2], [98, 2.2], [105, 1.6], [105, 1.6], [112, 1.9], [112, 1.9], [131, 0.9], [131, 0.9], [134, -0.4], [134, -0.4], [154, 2.0], [154, 2.0], [156, 1.5], [156, 1.5], [180, 1.73], [180, 1.73], [186, 1.91], [186, 1.91], [202, 1.82], [202, 1.82], [207, 2.23], [207, 2.23], [220, 1.76], [220, 1.76], [226, 1.18], [226, 1.18], [236, 1.56], [236, 1.56], [237, 1.54], [237, 1.54], [279, 1.37], [279, 1.37], [282, 1.12], [282, 1.12], [378, 0.56], [378, 0.56], [395, 0.69], [395, 0.69], [460, 0.47], [460, 0.47], [460, 0.53], [460, 0.53], [536, 0.16], [536, 0.16], [540, 0.16], [540, 0.16], [552, 0.4], [552, 0.4], [568, 0.37], [568, 0.37], [625, 0.34], [625, 0.34], [630, 0.3], [630, 0.3], [948, 0.47], [948, 0.47], [951, 0.48], [951, 0.48], [988, 0.43], [988, 0.43], [1001, 0.45], [1001, 0.45], [1020, 0.58], [1020, 0.58], [1032, 0.62], [1032, 0.62], [1061, 0.54], [1061, 0.54], [1119, 0.43], [1119, 0.43]]}, {"at": "q = (1/2, 1/2, 0)", "percent_of_zone": 25.0, "modes_as_cm-1_and_gruneisen_parameter": [[89, 2.7], [89, 2.7], [97, 2.5], [97, 2.5], [107, 1.4], [107, 1.4], [117, 1.6], [117, 1.6], [128, 1.4], [128, 1.4], [141, 1.3], [141, 1.3], [156, 1.6], [156, 1.6], [165, 0.9], [165, 0.9], [167, 1.5], [167, 1.5], [190, 1.07], [190, 1.07], [198, 1.25], [198, 1.25], [203, 1.64], [203, 1.64], [212, 2.17], [212, 2.17], [231, 1.54], [231, 1.54], [242, 1.13], [242, 1.13], [257, 2.0], [257, 2.0], [265, 1.53], [265, 1.53], [283, 1.24], [283, 1.24], [385, 0.74], [385, 0.74], [392, 0.59], [392, 0.59], [448, 0.43], [448, 0.43], [467, 0.47], [467, 0.47], [531, 0.18], [531, 0.18], [541, 0.2], [541, 0.2], [557, 0.35], [557, 0.35], [564, 0.37], [564, 0.37], [618, 0.29], [618, 0.29], [630, 0.32], [630, 0.32], [947, 0.46], [947, 0.46], [952, 0.49], [952, 0.49], [980, 0.41], [980, 0.41], [996, 0.54], [996, 0.54], [1015, 0.52], [1015, 0.52], [1043, 0.6], [1043, 0.6], [1068, 0.52], [1068, 0.52], [1122, 0.48], [1122, 0.48]]}]}, "measured": ["The measured bulk modulus is 125 GPa, by x-ray diffraction under pressure, on a single crystal (Hirsch, thesis, 2018).", "The measured heat capacity is 16.88 J/(K·mol of atoms), at 298 K (quoted by Chong et al., RSC Advances, 2024).", "The measured mean linear thermal expansion is 10 × 10⁻⁶/K, from 293 to 1,273 K (quoted by Chong et al., RSC Advances, 2024).", "Measured: bulk modulus 99 GPa (monazite).", "Measured: bulk modulus 117 GPa (polycrystal).", "Measured: density 5.08 g/cm³ (monazite, calculated from cell).", "Measured: heat capacity 101.3 J/(mol K) (298 K, calorimetry).", "Measured: heat capacity 16.88 J/(K·mol of atoms) (298 K, calorimetry).", "Measured: linear thermal expansion coefficient 10.5 10⁻⁶/K (monazite).", "Measured: linear thermal expansion coefficient 10 10⁻⁶/K (monazite, dilatometry).", "Measured: linear thermal expansion coefficient 10 10⁻⁶/K (polycrystal, 293 to 1273 K).", "Measured: volume 12.74 Å³/atom (diffraction).", "Measured: volume 12.79 Å³/atom (diffraction).", "Measured: volume 12.66 Å³/atom (diffraction)."], "structure": {"cell": {"a": 6.511, "b": 7.097, "c": 8.299, "beta": 126.42}, "sites": [["La", "4e", 0.1818, 0.16, 0.2826], ["P", "4e", 0.3078, 0.6638, 0.1953], ["O", "4e", 0.1173, 0.6693, 0.6195], ["O", "4e", 0.1958, 0.5078, 0.2506], ["O", "4e", 0.3293, 0.6075, 0.0264], ["O", "4e", 0.4186, 0.215, 0.1291]], "relaxed_in": "r²SCAN", "starting_structure": "a measured one from the Crystallography Open Database"}, "ground_state": {"method": "r²SCAN", "program": "dft", "energy_above_hull_meV_per_atom": 0, "magnetic_order": "none"}, "notes_on_the_results": {"notes": ["As a check, a set that samples the zone more coarsely (one special wavevector, in a supercell of 48 atoms) gives a mean coefficient of 7.6 × 10⁻⁶/K and a mean Grüneisen parameter of 1.14, both at 300 K. In one direction the two sets' coefficients differ by up to 2.0 × 10⁻⁶/K. Both sets were chosen by the learned potentials PET-MAD and PET-OMat, which give 9.0 and 9.8 × 10⁻⁶/K for the mean coefficient at 300 K, on structures that the potentials relaxed and DFT didn't.", "In the coarser set of wavevectors, the Grüneisen parameters of the groups of modes differ by up to 0.16, and their mean frequencies by up to 3%.", "Modes with a negative Grüneisen parameter cancel 1% of what the rest adds to the mean coefficient. In the coarser set that share is 0%.", "In so low a symmetry the expansion's principal directions needn't be the cell's axes. That of the lowest coefficient lies at 90° to a, 0° to b and 90° to c, and that of the highest at 11° to a, 90° to b and 42° to c. At the rate that holds at 300 K, β changes by +0.13° for each 1000 K.", "In DFT the crystal has no imaginary mode at the wavevectors that were calculated for these numbers, near the volume that zero-point motion gives it. It is stable throughout the zone in the learned potentials PET-MAD and PET-OMat, on structures that the potentials relaxed and DFT didn't.", "A separate calculation of its harmonic spectrum, by frozen waves, found no imaginary mode at its own wavevectors.", "The remaining notes are on the crystal's structure and ground state.", "Only estimates put some other structures of this formula higher, so one may still be lower. They rest partly on a stored DFT result in the DFT code's r²SCAN, and partly on structures that a learned potential relaxed, and DFT didn't."]}, "run_times": {"this_property": ["The learned potential PET-MAD, relaxation, and quasi-harmonic phonons in supercells (24-atom unit cell): 5.6 min on 16 vCPUs (AMD EPYC).", "The learned potential PET-OMat, relaxation, and quasi-harmonic phonons in supercells (24-atom unit cell): 4.0 min on 16 vCPUs (AMD EPYC).", "r²SCAN single point, 788 runs: from 7 s (24 atoms, 90 k-points) to 32 s (48 atoms, 3×3×3 k-mesh) on 16 vCPUs (AMD EPYC), summing to 4.2 h.", "Together these used 69 vCPU-hours."]}}